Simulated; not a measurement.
{"formula": "Na2LiP", "space_group": "P6_3/mmc", "property": "band gap", "method": {"name": "HSE06, without phonons or spin–orbit coupling, but for the values that name the coupling", "program": "dft", "known_error": "In our tests on 150 semiconductors to which it gave 1 to 4 eV, HSE06 missed the measured gap by 0.3 eV on average, and was up to about 1 eV too narrow in ionic ones."}, "values": {"band_gap_eV": 1.54, "gap_type": "direct", "valence_top_at": "Γ", "conduction_bottom_at": "Γ", "least_direct_gap_eV": 1.54, "band_gap_with_spin_orbit_eV": 1.52}, "structure": {"cell": {"a": 4.548, "c": 8.923}, "sites": [["Na", "4f", "1/3", "2/3", 0.5862], ["Li", "2b", 0, 0, 0.25], ["P", "2c", "1/3", "2/3", 0.25]], "relaxed_in": "r²SCAN", "starting_structure": "a calculated one, made by putting other elements into a structure from the Materials Project or the Crystallography Open Database and relaxing it with the learned potential PET-OMat"}, "ground_state": {"method": "r²SCAN", "program": "dft", "energy_above_hull_meV_per_atom": 0, "band_gap_eV": 1.39, "magnetic_order": "none"}, "notes_on_the_results": {"notes": ["The gap with spin–orbit coupling is HSE06's, less the 0.02 eV that the coupling takes from the gap in r²SCAN on this structure."]}, "run_times": {"this_property": ["HSE06 single point with band energies (8 atoms, 108 k-points, bands at 1 k-point): 9 s on 16 vCPUs (AMD EPYC).", "r²SCAN+SOC single point with band energies (8 atoms, 75 k-points, with a search for the band edges over many further k-points): 4 s on 16 vCPUs (AMD EPYC).", "Together these used 3.5 vCPU-minutes.", "Of these, the runs added for a study of the band edges with spin–orbit coupling (methods run: r²SCAN+SOC) used 64 vCPU-seconds.", "A calculation may also rest on runs that weren't added for it."]}}